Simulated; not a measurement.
{"formula": "RbKTe5", "space_group": "Cm", "property": "refractive index and optical absorption", "method": {"name": "r²SCAN+rVV10 by independent particles, moved to HSE06's gap, without excitons, local fields, phonons or spin–orbit coupling", "program": "dft", "known_error": "In our tests on 54 crystals with direct gaps over 1.2 eV, it missed the refractive index measured below the gap by 3% on average, while Abbe numbers were about a quarter too high, and absorption near the edge was often only half the measured."}, "notes": ["If p, d or f levels of Te form a band edge, spin–orbit coupling mixes them, which can brighten a weak or forbidden transition, though not one that parity forbids, and can shrink the spread between polarisations."], "caution": "Some of these results are doubtful; see the notes after them.", "values": {"refractive_index_at_long_wavelengths": 3.61, "electronic_permittivity": 13.4, "refractive_index_at_589_nm": 3.97, "refractive_index_at_589_nm_by_polarisation": {"at 42° from a": 2.01, "along b": 4.86, "at 15° from c": 5.05}, "birefringence_at_long_wavelengths": 1.312, "birefringence_at_589_nm": 3.037, "abbe_number": null, "onset_of_direct_absorption_at_1_per_μm_eV": 1.1, "onset_above_band_gap_eV": 0.42, "onset_of_direct_absorption_at_10_per_μm_eV": 1.23, "direct_absorption_at_589_nm_per_μm": 36, "efficiency_of_an_ideal_solar_cell_0.5_μm_thick_by_direct_absorption_percent": 16.1}, "structure": {"cell": {"a": 11.378, "b": 9.008, "c": 5.764, "beta": 116.82}, "sites": [["Rb", "2a", 0, 0, 0], ["K", "2a", 0.3683, 0, 0.7104], ["Te", "2a", 0.6852, 0, 0.3556], ["Te", "4b", 0.0904, 0.2571, 0.5968], ["Te", "4b", 0.2802, 0.2533, 0.1196]], "relaxed_in": "r²SCAN+rVV10", "starting_structure": "a calculated one from the Open Quantum Materials Database"}, "ground_state": {"method": "r²SCAN+rVV10", "program": "dft", "energy_above_hull_meV_per_atom": 0, "magnetic_order": "none"}, "notes_on_the_results": {"notes": ["Every transition is moved up by 0.36 eV, which makes the least direct gap 0.93 eV, as in HSE06. The band gap in HSE06 is 0.68 eV, and without phonons nothing is absorbed between the two.", "The transition across r²SCAN+rVV10's least direct gap, at Γ, is forbidden or nearly so: its Kane energy 2|p|²/m is under 0.01 eV. The first transition at that point whose mean Kane energy is 1 eV or more lies 0.67 eV higher.", "Some polarisation reaches 1 per μm at 1.08 eV, and at 1.32 eV all of them do, a spread of 0.24 eV. The first polarisation lies at 57° from a and the last at 24° from c, 83° apart.", "Up to 8 eV, the mean ε₂, smoothed by 0.1 eV, has peaks of 13 at 1.4 eV, 17 at 2.4 eV and 5.3 at 6.1 eV.", "Light of 589 nm lies above the direct gap, so the index there is the real part of a complex one, which we haven't tested and which can change fast with the wavelength. The mean index doesn't rise from 656 nm to 486, where it is 3.76 and 3.01, so it has no Abbe number.", "The mean indices, the absorption, its onsets and the efficiency are from n and k averaged over the three principal polarisations, whose permittivities are the eigenvalues of the complex tensor. The electronic permittivity is the mean of those eigenvalues in the static limit, and so needn't be the mean index squared. At 589 nm the three polarisations have indices of 2.09, 4.86 and 4.98, and coefficients 4πk/λ of 58, 35 and 16 per μm. The principal polarisations aren't all linear here, so their indices differ from those of linear ones, which give the birefringence. The onsets that are given for single polarisations are for linear ones, which needn't be these. Where the polarisations differ much, a real film or powder can be far from their mean, depending on its grains' size and orientation. Strong transitions at lower photon energies push at least one polarisation's ε₁ near or below zero there. Local fields and those transitions' lifetimes would move and weaken that resonance, so the values at this wavelength are only rough.", "Sunlight (AM1.5G) offers 61.1 mA/cm² above the band gap of 0.68 eV, of which a film 500 nm thick on a mirror, with no reflection at its front, absorbs 44.5 by direct transitions. With only the radiative loss of a perfect absorber with that gap, a film's efficiency would be 16.1%.", "Spin–orbit coupling, which is left out, narrows the least direct gap by 0.05 eV, and may move the onsets by as much.", "The onsets share the error of HSE06's gap. In our tests on 27 semiconductors to which it gave under 1 eV, HSE06 missed the measured gap by 0.2 eV on average.", "The remaining notes are on the crystal's structure and ground state.", "In r²SCAN+rVV10, a gap as narrow as this crystal's is often half the real one, or less."]}, "run_times": {"this_property": ["HSE06 single point with band energies (7 atoms, 75 k-points, bands at 9 k-points): 57 s on 16 vCPUs (Intel Xeon).", "r²SCAN+rVV10 single point with independent-particle optics (7 atoms, 126 k-points, 94 bands, k·p interpolation between the k-points): 2.0 min on 4 vCPUs (Intel Xeon).", "r²SCAN+rVV10 single point with independent-particle optics (7 atoms, 126 k-points, 1 k-point for the optics, 13 empty bands): 75 s on 4 vCPUs (Intel Xeon).", "Together these used 28 vCPU-minutes."]}}